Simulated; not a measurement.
{"what": "Decomposition of Al(C2H5)Br2 in the gas", "formula": "AlC2H5Br2", "about": "The first step by which one uncharged molecule falls into two, in the gas, which competes with atomic layer deposition. Routes of several steps, chains of radicals, reactions between molecules and those on surfaces weren't searched, and any of them can be far faster. The molecule is a precursor, a co-reactant or a possible by-product of a cycle that deposits a conductor, and may never have been made. Formulas show which atoms are joined, and no multiple bonds.", "method": {"program": "The DFT code, in Gaussian basis sets, with all electrons and scalar relativity (X2C), but for the values that are marked as in plane waves.", "search": "The learned potential OrbMol-v2 searched each species' shapes, conformers and spins. It also ranked the breaking of every bond outside a ring, and the usual eliminations, in which an atom or group moves through a ring of up to six to another that then leaves. It sought the saddles of up to six with low products. DFT followed the loss of each ligand from a metal, and what the potential found likeliest of the rest. Retro-ene steps, those that break two bonds of a ring, and most within one alkyl group weren't searched.", "structures": "The lowest few forms of each low spin, and the saddles, were relaxed in PBE0-D3(BJ), which also gave the harmonic vibrations. That used x2c-TZVPPall on C and H, and the energies' basis on other atoms.", "energies": "Single points on those structures, each with a search for lower electronic states, in x2c-TZVPPall (quadruple zeta from K on) with added diffuse functions, and with no counterpoise correction. Open shells are unrestricted, and so is a singlet where that lowers it. Each species has the spin that is lowest in ωB97M-V, which is the main method, and a saddle has the molecule's. ωB97M(2) is a double hybrid, which can fail badly for a partly filled d shell.", "CCSD(T)": "On restricted Hartree–Fock orbitals, in x2c-TZVPPall, plus MP2's change on going to x2c-QZVPPall with added diffuse functions. Hf to Hg instead have cc-pwCVTZ-PP and cc-pwCVQZ-PP, with core potentials. The valence is correlated, with any shells just under it. It isn't extrapolated to a complete basis.", "plane_waves": "Four functionals that are used on metals' surfaces are shown for comparison, and enter no rate. They are PAW single points on the same structures and spins, with 10 Å or more between periodic images, and cutoffs centred on 510 or 570 eV. RPBE has no dispersion, and optB88-vdW is close kin to rev-vdW-DF2, so their agreement shows little.", "thermal_terms": "An ideal gas of rigid rotors with unscaled harmonic vibrations, in one conformer. The entropy of modes under about 100 cm⁻¹ is damped by Grimme's formula. All the methods share these terms, and the spin–orbit shift.", "charges_and_bond_orders": "Intrinsic charges come from the DFT code's own form of intrinsic atomic orbitals, and bond orders are Wiberg–Mayer indices in similar orbitals.", "rates": "A channel with a saddle has transition-state theory's rate, with no tunnelling. One without is a rough ceiling, as no path was calculated: the equilibrium constant, times the rate at which its products would rejoin at every collision of hard spheres 5 Å across. That ceiling and kT/h cap every channel. A barrier to rejoining, a change of spin or the need to line up can make the real rate lower by powers of ten. Each is then slowed to 100 Pa of N2 by Lindemann and Hinshelwood's formula, with strong collisions and harmonic states. They're forward rates alone, and an error of 10 kJ/mol changes one 8-fold at 300 °C. The shared entropies' error can be tenfold too, and isn't in the spread."}, "check_against_measurements": "A check on 9 measured activation energies (of β-hydride elimination from alkyls of B, Al and Ga, and of the decay of SiH4, Si2H6 and GeH4) missed its marks, as only 5 gave a saddle in PBE0. With ωB97M-V added for such saddles, 9 of the same cases give one, and ωB97M-V is off by a mean of 10 kJ/mol (6.3%), and most on Si2H6, whose saddle lies under its products. Its changes between like molecules are 83% off, and too few are clear for a verdict. On 36 measured main-group bond enthalpies (nearly all to H, halogens or alkyls, and none of them to Ga or In), ωB97M-V is off by a mean of 10 kJ/mol (3.1%), and passes the marks that were set beforehand. Against 5 measured rates of silanes' and aluminium alkyls' eliminations at high pressure, the rates were off by a mean factor of 18.1 in ωB97M-V, 19.8 in PBE0-D3(BJ) and 86.0 in r²SCAN-D4. As free-energy barriers, in ωB97M-V, 8 differences between them of over 0.2 eV (0.68 on average) were 29% off, and 100% had the right sign. So ωB97M-V missed our pass mark (tenfold, with differences under 50% off and 85% right in sign). No transition metal's rate was checked, nor the slowing at low pressure.", "searched": {"starts_of_the_molecule": 28, "channels_ranked_by_the_learned_potential": 10, "saddles_sought": 2, "saddles_that_it_found": 2}, "channels": [{"reaction": "Al(C2H5)Br2 → AlHBr2 + C2H4", "how": "H moves from C to Al through a ring of 4 atoms, and the bond between that Al and C breaks", "products_less_the_molecule": {"enthalpy_at_298_K_kJ_per_mol": {"ωB97M-V": 130.9, "PBE0-D3(BJ)": 145.1, "r²SCAN-D4": 136.9, "ωB97M(2)": 130.9, "CCSD(T)": 125.4}, "agreement": "They agree on its sign, and span 20 kJ/mol, or 15% of ωB97M-V's.", "the_same_in_plane_waves": {"rev-vdW-DF2": 123.1, "r²SCAN+rVV10": 139.0, "optB88-vdW": 120.4, "RPBE": 107.8}, "PBE0-D3(BJ)_entropy_at_298_K_and_1_bar_J_per_mol_K": 142}, "saddle": {"notes": "It's the lowest of 16 tries with the learned potential, refined in PBE0-D3(BJ). It was followed downhill to both sides in PBE0-D3(BJ).", "over_the_molecule": {"enthalpy_at_298_K_kJ_per_mol": {"ωB97M-V": 151.6, "PBE0-D3(BJ)": 145.5, "r²SCAN-D4": 135.8, "ωB97M(2)": 156.7, "CCSD(T)": 154.3}, "agreement": "They agree on its sign, and span 21 kJ/mol, or 14% of ωB97M-V's.", "the_same_in_plane_waves": {"rev-vdW-DF2": 133.9, "r²SCAN+rVV10": 134.3, "optB88-vdW": 133.9, "RPBE": 139.6}, "PBE0-D3(BJ)_entropy_at_298_K_and_1_bar_J_per_mol_K": -19}, "in_PBE0-D3(BJ)": {"imaginary_wavenumber_cm⁻¹": 661, "breaking": [{"bond": "C–H", "length_Å": 1.742, "PBE0_order": 0.28}, {"bond": "Al–C", "length_Å": 2.098, "PBE0_order": 0.42}], "forming": [{"bond": "Al–H", "length_Å": 1.651, "PBE0_order": 0.51}], "atoms_Å": "Al 0.000 0.000 0.000; Br 0.151 -2.111 -0.785; Br 1.621 0.943 1.256; C -1.874 0.307 0.890; H -2.369 -0.656 0.890; H -1.680 0.775 1.847; C -1.933 1.102 -0.257; H -1.778 2.172 -0.199; H -0.471 1.030 -1.202; H -2.457 0.762 -1.142"}}, "forward_rate_at_300_°C": {"log10_per_s_in_100_Pa_of_N2": {"ωB97M-V": -1.6, "PBE0-D3(BJ)": -1.0, "r²SCAN-D4": -0.2, "ωB97M(2)": -2.1, "CCSD(T)": -1.8}, "in_ωB97M-V": {"at_high_pressure": {"log10_per_s": -1.6, "Arrhenius_energy_kJ_per_mol": 158, "log10_of_the_prefactor_per_s": 12.8}, "log10_of_the_share_of_10_Pa_of_this_reactant_that_this_step_alone_would_split_at_equilibrium": -0.3}}}, {"reaction": "Al(C2H5)Br2 → AlBr2 + C2H5", "how": "a ligand leaves the metal", "products_less_the_molecule": {"enthalpy_at_298_K_kJ_per_mol": {"ωB97M-V": 326.7, "PBE0-D3(BJ)": 303.8, "r²SCAN-D4": 289.1, "ωB97M(2)": 325.3, "CCSD(T)": 322.2}, "agreement": "They agree on its sign, and span 38 kJ/mol, or 11% of ωB97M-V's.", "the_same_in_plane_waves": {"rev-vdW-DF2": 296.1, "r²SCAN+rVV10": 290.2, "optB88-vdW": 294.7, "RPBE": 269.4}, "PBE0-D3(BJ)_entropy_at_298_K_and_1_bar_J_per_mol_K": 179}, "ceiling_on_the_forward_rate_at_300_°C": {"log10_per_s_in_100_Pa_of_N2": {"ωB97M-V": -10.4, "PBE0-D3(BJ)": -8.4, "r²SCAN-D4": -7.2, "ωB97M(2)": -10.3, "CCSD(T)": -10.0}, "in_ωB97M-V": {"at_high_pressure": {"log10_per_s": -10.4, "Arrhenius_energy_kJ_per_mol": 326, "log10_of_the_prefactor_per_s": 19.3}, "log10_of_the_share_of_10_Pa_of_this_reactant_that_this_step_alone_would_split_at_equilibrium": -8.1}}}, {"reaction": "Al(C2H5)Br2 → Al(CH2)Br2 + CH3", "how": "a covalent bond breaks", "products_less_the_molecule": {"enthalpy_at_298_K_kJ_per_mol": {"ωB97M-V": 351.6, "PBE0-D3(BJ)": 344.9, "r²SCAN-D4": 316.2, "ωB97M(2)": 355.2, "CCSD(T)": 344.3}, "agreement": "They agree on its sign, and span 39 kJ/mol, or 11% of ωB97M-V's.", "the_same_in_plane_waves": {"rev-vdW-DF2": 347.5, "r²SCAN+rVV10": 318.0, "optB88-vdW": 338.2, "RPBE": 315.3}, "PBE0-D3(BJ)_entropy_at_298_K_and_1_bar_J_per_mol_K": 161}, "ceiling_on_the_forward_rate_at_300_°C": {"log10_per_s_in_100_Pa_of_N2": {"ωB97M-V": -13.3, "PBE0-D3(BJ)": -12.7, "r²SCAN-D4": -10.1, "ωB97M(2)": -13.6, "CCSD(T)": -12.6}, "in_ωB97M-V": {"at_high_pressure": {"log10_per_s": -13.3, "Arrhenius_energy_kJ_per_mol": 356, "log10_of_the_prefactor_per_s": 19.2}, "log10_of_the_share_of_10_Pa_of_this_reactant_that_this_step_alone_would_split_at_equilibrium": -9.6}}}, {"reaction": "Al(C2H5)Br2 → Al(C2H5)Br + Br", "how": "a ligand leaves the metal", "products_less_the_molecule": {"enthalpy_at_298_K_kJ_per_mol": {"ωB97M-V": 422.2, "PBE0-D3(BJ)": 412.8, "r²SCAN-D4": 417.1, "ωB97M(2)": 426.5, "CCSD(T)": 425.4}, "agreement": "They agree on its sign, and span 14 kJ/mol, or 3% of ωB97M-V's.", "the_same_in_plane_waves": {"rev-vdW-DF2": 403.9, "r²SCAN+rVV10": 418.7, "optB88-vdW": 402.5, "RPBE": 382.1}, "spin–orbit_shift_within_those_kJ_per_mol (only degenerate radicals' and atoms' first-order lowering)": -15.4, "PBE0-D3(BJ)_entropy_at_298_K_and_1_bar_J_per_mol_K": 147}, "ceiling_on_the_forward_rate_at_300_°C": {"log10_per_s_in_100_Pa_of_N2": {"ωB97M-V": -21.0, "PBE0-D3(BJ)": -20.1, "r²SCAN-D4": -20.5, "ωB97M(2)": -21.4, "CCSD(T)": -21.3}, "in_ωB97M-V": {"at_high_pressure": {"log10_per_s": -21.0, "Arrhenius_energy_kJ_per_mol": 422, "log10_of_the_prefactor_per_s": 17.4}, "log10_of_the_share_of_10_Pa_of_this_reactant_that_this_step_alone_would_split_at_equilibrium": -13.3}}}], "these_channels_together": {"conditions": "10 Pa of the vapour in 100 Pa of N2. In ωB97M-V at 300 °C the fastest is Al(C2H5)Br2 → AlHBr2 + C2H4, which has the rate of its saddle. It's for single molecules, with no oligomer counted.", "fastest_of_them_at_300_°C": "the same in every method", "log10_of_the_forward_rate_per_s": {"100 °C": {"ωB97M-V": -9.3, "PBE0-D3(BJ)": -8.4, "r²SCAN-D4": -7.1, "ωB97M(2)": -10.0, "CCSD(T)": -9.7}, "200 °C": {"ωB97M-V": -4.6, "PBE0-D3(BJ)": -4.0, "r²SCAN-D4": -2.9, "ωB97M(2)": -5.2, "CCSD(T)": -4.9}, "300 °C": {"ωB97M-V": -1.6, "PBE0-D3(BJ)": -1.0, "r²SCAN-D4": -0.2, "ωB97M(2)": -2.1, "CCSD(T)": -1.8}, "400 °C": {"ωB97M-V": 0.5, "PBE0-D3(BJ)": 1.0, "r²SCAN-D4": 1.8, "ωB97M(2)": 0.2, "CCSD(T)": 0.3}}, "spread_across_methods_in_powers_of_ten": {"100 °C": 2.9, "200 °C": 2.3, "300 °C": 1.9, "400 °C": 1.6}, "°C_at_which_the_forward_rate_reaches_0.01_per_s": {"ωB97M-V": 285, "PBE0-D3(BJ)": 265, "r²SCAN-D4": 230, "ωB97M(2)": 305, "CCSD(T)": 295}, "°C_at_which_Al(C2H5)Br2 → AlHBr2 + C2H4_alone_would_split_1%_of_10_Pa_of_its_reactant_at_equilibrium": {"ωB97M-V": 165, "PBE0-D3(BJ)": 215, "r²SCAN-D4": 185, "ωB97M(2)": 165, "CCSD(T)": 150}}, "species": [{"species": "Al(C2H5)Br2", "spin_in_ωB97M-V": "singlet", "in_PBE0-D3(BJ)": {"ligands": [{"ligand": "Br", "count": 2, "distances_Å": {"Al–Br": [2.248]}, "summed_bond_order": 1.01, "intrinsic_charge_e": -0.3}, {"ligand": "C2H5", "count": 1, "distances_Å": {"Al–C": [1.94]}, "summed_bond_order": 0.83, "intrinsic_charge_e": -0.32}], "centre's_charge_e": {"intrinsic": 0.92, "Bader": 2.28}, "dipole_moment_D": 2.04, "highest_filled_level_eV": -8.14, "orbital_gap_eV": 7.03, "zero_point_energy_kJ_per_mol": 176.4, "entropy_at_298_K_J_per_mol_K": 388, "atoms_Å": "Al 0.000 0.000 0.000; Br 1.388 0.494 -1.698; Br 0.653 -1.610 1.424; C -1.687 0.931 0.228; H -2.467 0.166 0.312; H -1.655 1.408 1.215; C -2.027 1.947 -0.859; H -2.984 2.437 -0.664; H -1.268 2.728 -0.933; H -2.094 1.479 -1.843"}}, {"species": "AlBr2", "spin_in_ωB97M-V": "doublet", "in_PBE0-D3(BJ)": {"ligands": [{"ligand": "Br", "count": 2, "distances_Å": {"Al–Br": [2.262]}, "summed_bond_order": 1.08, "intrinsic_charge_e": -0.28}], "centre's_charge_e": {"intrinsic": 0.57, "Bader": 1.55}, "atoms_Å": "Al 0.000 0.000 0.000; Br 1.201 1.010 1.630; Br 0.236 -2.224 -0.338"}}, {"species": "C2H5", "spin_in_ωB97M-V": "doublet", "in_PBE0-D3(BJ)": {"bond_lengths_Å": {"C–H": [1.08, 1.09, 1.1], "C–C": [1.48]}, "atoms_Å": "C 0.000 0.000 0.000; H -0.534 0.409 0.847; H -0.582 -0.301 -0.861; C 1.445 -0.302 0.085; H 1.968 0.394 0.744; H 1.925 -0.270 -0.895; H 1.629 -1.309 0.488"}}, {"species": "Al(C2H5)Br", "spin_in_ωB97M-V": "doublet", "in_PBE0-D3(BJ)": {"ligands": [{"ligand": "Br", "count": 1, "distances_Å": {"Al–Br": [2.286]}, "summed_bond_order": 1.05, "intrinsic_charge_e": -0.32}, {"ligand": "C2H5", "count": 1, "distances_Å": {"Al–C": [1.981]}, "summed_bond_order": 0.86, "intrinsic_charge_e": -0.31}], "centre's_charge_e": {"intrinsic": 0.63, "Bader": 1.47}, "atoms_Å": "Al 0.000 0.000 0.000; Br -0.764 -0.824 1.991; C -0.465 -1.024 -1.630; H -0.748 -0.299 -2.400; H 0.474 -1.469 -1.980; C -1.541 -2.088 -1.439; H -1.255 -2.821 -0.684; H -2.487 -1.652 -1.114; H -1.734 -2.629 -2.370"}}, {"species": "Br", "spin_in_ωB97M-V": "doublet"}, {"species": "Al(CH2)Br2", "spin_in_ωB97M-V": "doublet", "in_PBE0-D3(BJ)": {"ligands": [{"ligand": "Br", "count": 2, "distances_Å": {"Al–Br": [2.241]}, "summed_bond_order": 1.02, "intrinsic_charge_e": -0.3}, {"ligand": "CH2", "count": 1, "distances_Å": {"Al–C": [1.902]}, "summed_bond_order": 0.94, "intrinsic_charge_e": -0.31}], "centre's_charge_e": {"intrinsic": 0.91, "Bader": 2.31}, "atoms_Å": "Al 0.000 0.000 0.000; Br 0.891 1.440 1.468; Br 0.865 -2.063 -0.128; C -1.455 0.516 -1.111; H -1.903 1.506 -1.082; H -1.917 -0.150 -1.834"}}, {"species": "CH3", "spin_in_ωB97M-V": "doublet", "in_PBE0-D3(BJ)": {"bond_lengths_Å": {"C–H": [1.08]}, "atoms_Å": "C 0.000 0.000 0.000; H 0.208 0.568 0.894; H -0.318 -1.029 0.076; H 0.110 0.460 -0.970"}}, {"species": "AlHBr2", "spin_in_ωB97M-V": "singlet", "in_PBE0-D3(BJ)": {"ligands": [{"ligand": "Br", "count": 2, "distances_Å": {"Al–Br": [2.237]}, "summed_bond_order": 1.04, "intrinsic_charge_e": -0.29}, {"ligand": "H", "count": 1, "distances_Å": {"Al–H": [1.564]}, "summed_bond_order": 0.88, "intrinsic_charge_e": -0.22}], "centre's_charge_e": {"intrinsic": 0.81, "Bader": 2.27}, "atoms_Å": "Al 0.000 0.000 0.000; Br 0.591 -1.236 1.768; Br 0.439 2.193 0.036; H -0.703 -0.656 -1.234"}}, {"species": "C2H4", "spin_in_ωB97M-V": "singlet", "in_PBE0-D3(BJ)": {"bond_lengths_Å": {"C–H": [1.08], "C–C": [1.32]}, "atoms_Å": "C 0.000 0.000 0.000; H 0.339 -0.491 0.905; H 0.673 0.726 -0.442; C -1.177 -0.274 -0.539; H -1.516 0.216 -1.444; H -1.849 -1.000 -0.097"}}], "relaxed_again_in_plane_waves": {"method": "From the same search, relaxed in rev-vdW-DF2 with the spin held, and with vibrations by finite differences. Its entropy is harmonic, at 1 bar, with softer modes raised to 50 cm⁻¹.", "species": [{"species": "Al(C2H5)Br2", "in_rev-vdW-DF2": {"spin": "singlet", "entropy_at_298_K_J_per_mol_K": 398, "wavenumbers_cm⁻¹_(imaginary_as_negative)": "28 78 95 129 221 227 312 474 590 621 907 940 999 1182 1212 1374 1394 1449 1456 2921 2941 2953 2998 3012"}}]}, "run_times": ["search over shapes, conformers and spins, with the learned potential OrbMol-v2, 8 runs (3 to 10 atoms): 8 to 54 s each on 4 vCPUs (AMD EPYC, Intel Xeon).", "rev-vdW-DF2 relaxations and vibrations in plane waves, in the DFT code (10 atoms): 712 s on 8 vCPUs (AMD EPYC).", "single points in four functionals in plane waves, in the DFT code, 11 runs (1 to 10 atoms): 59 to 257 s each on 8 vCPUs (AMD EPYC).", "PBE0-D3(BJ) relaxations and vibrations, in the DFT code, 9 runs (1 to 10 atoms): 6 to 417 s each on 4 vCPUs (AMD EPYC).", "single points in four functionals, with PBE0's charges and bond orders, in the DFT code, 10 runs (1 to 10 atoms): 5 to 146 s each on 4 vCPUs (AMD EPYC).", "survey of the ways to fall apart, with the learned potential OrbMol-v2 (10 atoms): 49 s on 4 vCPUs (AMD EPYC).", "CCSD(T) in a triple-zeta basis, and MP2 in a quadruple-zeta one, in the DFT code, 2 runs (10 atoms): 39 to 58 s each on 16 vCPUs (AMD EPYC).", "CCSD(T) in a triple-zeta basis, and MP2 in a quadruple-zeta one, in the DFT code, 4 runs (3 to 9 atoms): 10 to 153 s each on 8 vCPUs (AMD EPYC).", "CCSD(T) in a triple-zeta basis, and MP2 in a quadruple-zeta one, in the DFT code, 4 runs (1 to 7 atoms): 4 to 9 s each on 4 vCPUs (AMD EPYC).", "search for a saddle point, with the learned potential OrbMol-v2, 2 runs (10 atoms): 115 to 194 s each on 4 vCPUs (AMD EPYC).", "PBE0-D3(BJ) saddle search and vibrations, in the DFT code (10 atoms): 486 s on 4 vCPUs (AMD EPYC)."]}